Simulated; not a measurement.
{"formula": "GaV2Cl6", "space_group": "C2/m", "property": "relaxed structure and formation energy", "method": {"name": "r²SCAN+U+rVV10 (U = 1 eV on V)", "program": "dft", "known_error": "On oxides and halides with a U in our tests, it missed measured formation enthalpies by 0.03 eV per atom and volumes by 2% on average. Its competing phases and elements may have used any of our builds. Put on one zero, their energies agreed within 0.13 meV per atom in nine of ten, but about one magnetic run in fifty ended in another state."}, "notes": ["A learned potential took the relaxation's first steps, and DFT finished it. No distortion of lower symmetry was looked for, except any that an order of spins or orbitals brings, so the crystal may be unstable against one.", "The hull is built from a list of measured and predicted phases of these elements, in the same method. Most of those were relaxed by a learned potential and then loosely by DFT, which in a few left the potential's cell as it was.", "The energies of the metals with a U, and of O₂, F₂ and Cl₂, each have a shift that is fitted to measured formation enthalpies.", "A label such as Cl1 counts that element's sites, in the structure's order.", "The formation energy is relative to α-Ga, V's fitted energy and Cl₂'s fitted energy.", "Our list of phases has no other structure of this formula, so none was compared.", "Its gap is called direct or indirect in the zone of the magnetic cell, which is twice as large as the crystal's primitive cell and folds its bands.", "In our tests on five chlorides and bromides, the gap in r²SCAN with a U was up to 1.5 eV too narrow.", "r²SCAN+U+rVV10 can choose the wrong magnetic order, or give one to a crystal that really has none."], "values": {"formation_energy_eV_per_atom": -1.378, "energy_above_hull_meV_per_atom": 99, "band_gap_eV": 0.72, "gap_is_direct": false, "least_direct_gap_eV": 0.92, "density_g_per_cm3": 3.16, "volume_Å3_per_atom": 22.44, "magnetic_order": "antiferromagnetic", "kind_of_order_is_decided_in_this_method": true, "net_moment_μB_per_formula_unit": 0.0, "dimensions_of_bonding": 2, "is_polar": false, "nearest_neighbours_Å": {"V–Cl": 2.43, "Ga–Cl": 2.62}, "neighbours": {"Ga": "6 Cl (4 at 2.62 and 2 at 2.63 Å) [GaCl₆ octahedron, angles 82 to 98°]", "V": "6 Cl (1 at 2.43, 2 at 2.48 and 3 at 2.50 Å) [VCl₆ octahedron, angles 86 to 95°]", "Cl1": "2 V at 2.48 Å and 1 Ga at 2.63 Å", "Cl2": "3 V at 2.50 Å", "Cl3": "1 V at 2.43 Å and 2 Ga at 2.62 Å"}, "shortest_distances_of_other_pairs_Å": {"V–V": 3.62, "Ga–Ga": 3.66, "Ga–V": 3.74}, "lowest_mixture_of_other_formulas": [{"formula": "VCl2", "space_group": "P-3m1", "share_of_atoms": 0.667, "formation_energy_eV_per_atom": -1.623, "structure_is_from": "the Materials Project"}, {"formula": "GaCl2", "space_group": "C2/m", "share_of_atoms": 0.333, "formation_energy_eV_per_atom": -1.184, "structure_is_by_analogy": true}], "energy_above_that_mixture_meV_per_atom": 99}, "structure": {"cell": {"a": 11.658, "b": 3.655, "c": 10.279, "beta": 112.73}, "sites": [["Ga", "2a", 0, 0, 0], ["V", "4i", 0.3291, 0, 0.6622], ["Cl", "4i", 0.0155, 0, 0.2618], ["Cl", "4i", 0.3295, 0, 0.4195], ["Cl", "4i", 0.3266, 0, 0.8979]], "relaxed_in": "r²SCAN+U+rVV10 (U = 1 eV on V)", "before_relaxation": {"source": "a calculated one from the Alexandria database", "space_group": "C2/m", "cell": {"a": 12.629, "b": 3.669, "c": 10.953, "beta": 112.48}, "sites": [["Ga", "2a", 0, 0, 0], ["V", "4i", 0.3286, 0, 0.6566], ["Cl", "4i", 0.0358, 0, 0.2851], ["Cl", "4i", 0.3176, 0, 0.424], ["Cl", "4i", 0.3185, 0, 0.8652]]}}, "notes_on_the_results": {"notes": ["Through its 6 Cl, Ga shares edges with 2 Ga and 4 V. Through its 6 Cl, V shares edges with 2 Ga and 4 V.", "The strongest bonds, judged by their lengths, form layers, and the shortest contact between those is Cl–Cl at 3.66 Å.", "The GaCl₂ in the mixture lies 30 meV per atom below a measured form, which is in space group Pnna (COD 2107309).", "Occupations of the d shells' natural orbitals, out of 1 for each spin, with U = 1 eV on V: V, majority 0.99, 0.96, 0.95, 0.18, 0.16 and minority 0.14, 0.13, 0.04 × 2, 0.03."]}, "run_times": {"relaxation_and_ground_state": ["The learned potential PET-OMat, first guess at the structure, which DFT may not use (9 atoms): 9 s on 4 vCPUs (AMD EPYC).", "r²SCAN+U+rVV10 single point, 11 runs (9 atoms): from 10 s (80 k-points, light settings) to 30 s (48 k-points, spin-polarised) on 4 vCPUs, summing to 3.2 min.", "r²SCAN+U+rVV10 single point, 17 runs (spin-polarised): from 4 s (9 atoms, 108 k-points, light settings) to 20 s (18 atoms, 60 k-points, light settings) on 16 vCPUs, summing to 3.2 min.", "r²SCAN+U+rVV10 search for the lowest filling of the orbitals (9 atoms, 16 k-points, spin-polarised, light settings): 75 s on 4 vCPUs (Intel Xeon).", "r²SCAN+U+rVV10 relaxation, 6 runs (spin-polarised): from 6 s (9 atoms, 120 k-points, 2 steps) to 19 s (9 atoms, 200 k-points, 2 steps) on 16 vCPUs, summing to 71 s.", "r²SCAN+U+rVV10 single point (18 atoms, 60 k-points, spin-polarised, light settings): 51 s on 16 vCPUs (AMD EPYC).", "r²SCAN+U+rVV10 single point with band energies, 2 runs (18 atoms, 100 k-points, spin-polarised): 24 s (bands at 22 k-points) and 41 s (bands at 97 k-points) on 16 vCPUs.", "Together these used 2.0 vCPU-hours."]}}